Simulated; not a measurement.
{"formula": "Cs2Hg2P2Se6", "space_group": "C2/m", "property": "Bader charges", "method": {"name": "r²SCAN+rVV10, with Bader's analysis of the density", "program": "our DFT code", "known_error": "In our tests on over 100 crystals, our DFT code's and VASP's mean charges of an element differed by 0.01 e in the median, and by about 0.3 e at most, in perchlorates, where our DFT code's match a calculation with all the electrons."}, "notes": ["Sites are numbered by element in the order of the structure's list, and are given only where an element's atoms differ by 0.05 e or more.", "A Bader charge is not an oxidation state: in a salt it's usually smaller, and in an alloy it also counts how the atoms share the space.", "Our own script averages the atoms' charges, and gives any maximum of the density on a bond between two like atoms of a non-metal or metalloid to those atoms.", "The values leave out spin–orbit coupling.", "The remaining notes are on the crystal's structure and ground state.", "Without spin–orbit coupling, a narrow gap in r²SCAN+rVV10 of a compound of Sb, Te, Hg or Tl can be too wide as well as too narrow."], "structure": {"cell": {"a": 12.267, "b": 8.164, "c": 8.379, "beta": 115.17}, "sites": [["Cs", "4i", 0.1889, 0, 0.7247], ["Hg", "4g", 0, 0.1652, 0], ["P", "4i", 0.4763, 0, 0.3521], ["Se", "4i", 0.2822, 0, 0.2062], ["Se", "8j", 0.0714, 0.2773, 0.3281]], "relaxed_in": "r²SCAN+rVV10", "starting_structure": "a calculated one from the Alexandria database"}, "values": {"mean_charges_e": {"Cs": 0.81, "Hg": 0.23, "P": 0.42, "Se": -0.49}, "charges_of_unlike_sites_e": {"Se1": -0.54, "Se2": -0.46}, "mean_basin_volumes_Å3": {"Cs": 38.3, "Hg": 30.4, "P": 15.7, "Se": 35.1}}, "ground_state": {"method": "r²SCAN+rVV10", "program": "our DFT code", "energy_above_hull_meV_per_atom": 73, "magnetic_order": "none"}, "run_times": {"this_property": ["Our DFT code, r²SCAN+rVV10 single point with Bader charges (12 atoms, 100 k-points): 16 s on 16 vCPUs (Intel Xeon)."]}}